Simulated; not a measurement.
{"formula": "Pt4CuAu", "space_group": "P4/mmm", "property": "relaxed structure and formation energy", "method": {"name": "r²SCAN", "program": "dft", "known_error": "On alloys and other crystals with few anions or none in our tests, it missed measured formation enthalpies by 0.05 eV per atom and volumes by 1.5% on average. Its competing phases and elements may have used any of our builds. Put on one zero, their energies agreed within 0.13 meV per atom in nine of ten, but about one magnetic run in fifty ended in another state."}, "notes": ["A learned potential took the relaxation's first steps, and DFT finished it. No distortion of lower symmetry was looked for, except any that an order of spins or orbitals brings, so the crystal may be unstable against one.", "The values with spin–orbit coupling rest on a further run, with no atom moved. All the others leave it out.", "The hull is built from a list of measured and predicted phases of these elements, in the same method. Most of those were relaxed by a learned potential and then loosely by DFT, which in a few left the potential's cell as it was.", "In our tests the cohesive energies of 22 transition metals missed by 0.4 eV per atom on average, and a compound carries its elements' errors in proportion.", "The states at the Fermi level are averaged over about 0.1 eV.", "A label such as Pt1 counts that element's sites, in the structure's order.", "The formation energy is relative to fcc Pt, fcc Cu and fcc Au.", "Our list of phases has no other structure of this formula, so none was compared."], "caution": "Some of these results are doubtful; see the notes after them.", "structure": {"cell": {"a": 2.765, "c": 11.8}, "sites": [["Pt", "2g", 0, 0, 0.3197], ["Pt", "2h", 0.5, 0.5, 0.1504], ["Cu", "1a", 0, 0, 0], ["Au", "1d", 0.5, 0.5, 0.5]], "relaxed_in": "r²SCAN", "before_relaxation": {"source": "a calculated one from the Alexandria database", "space_group": "P4/mmm", "cell": {"a": 2.791, "c": 11.923}, "sites": [["Pt", "2g", 0, 0, 0.3199], ["Pt", "2h", 0.5, 0.5, 0.1509], ["Cu", "1a", 0, 0, 0], ["Au", "1d", 0.5, 0.5, 0.5]]}}, "values": {"formation_energy_eV_per_atom": -0.026, "energy_above_hull_meV_per_atom": 72, "cohesive_energy_eV_per_atom": 5.03, "band_gap_eV": 0.0, "states_at_fermi_level_per_eV_per_atom": 1.24, "unenhanced_sommerfeld_coefficient_mJ_per_K2_per_mol_of_atoms": 2.91, "density_g_per_cm3": 19.16, "volume_Å3_per_atom": 15.04, "magnetic_order": "none", "formation_energy_with_spin_orbit_eV_per_atom": -0.031, "band_gap_with_spin_orbit_eV": 0.0, "states_at_fermi_level_with_spin_orbit_per_eV_per_atom": 0.98, "dimensions_of_bonding": 3, "is_polar": false, "nearest_neighbours_Å": {"Pt–Cu": 2.64, "Au–Au": 2.77, "Pt–Pt": 2.77}, "neighbours": {"Pt1": "8 Pt (4 at 2.77 and 4 at 2.80 Å) and 4 Au at 2.89 Å [cuboctahedron]", "Pt2": "4 Cu at 2.64 Å and 8 Pt (4 at 2.77 and 4 at 2.80 Å) [cuboctahedron]", "Cu": "8 Pt at 2.64 Å and 4 Cu at 2.77 Å [cuboctahedron]", "Au": "4 Au at 2.77 Å and 8 Pt at 2.89 Å [cuboctahedron]"}, "lowest_mixture_of_other_formulas": [{"formula": "Pt3Cu", "space_group": "Cmmm", "share_of_atoms": 0.5, "formation_energy_eV_per_atom": -0.141, "structure_is_from": "Alexandria"}, {"formula": "Pt7Cu", "space_group": "Fm-3m", "share_of_atoms": 0.333, "formation_energy_eV_per_atom": -0.082, "structure_is_from": "the Materials Project"}, {"formula": "Au", "share_of_atoms": 0.167}], "energy_above_that_mixture_meV_per_atom": 72}, "notes_on_the_results": {"notes": ["No lower state came from starting with parallel or opposed spins.", "Spin–orbit coupling's change in the states at the Fermi level is so large that it may come from a sharp peak in the density of states, and is then unreliable."]}, "run_times": {"relaxation_and_ground_state": ["The learned potential PET-MAD, first guess at the structure, which DFT may not use (6 atoms): 12 s on 4 vCPUs (Intel Xeon).", "r²SCAN single point, 12 runs: from 7 s (6 atoms, 98 k-points, spin-polarised) to 55 s (12 atoms, 196 k-points, spin-polarised, light settings) on 4 vCPUs (Intel Xeon), summing to 4.2 min.", "r²SCAN relaxation (6 atoms, 392 k-points, 5 steps): 29 s on 4 vCPUs (Intel Xeon).", "r²SCAN relaxation (6 atoms, 972 k-points, 5 steps): 7 s on 16 vCPUs (Intel Xeon).", "r²SCAN single point with band energies (6 atoms, 484 k-points, bands at 241 k-points): 26 s on 4 vCPUs (Intel Xeon).", "r²SCAN single point with density of states (6 atoms, 363 k-points, 2,904-point k-mesh for the density of states): 18 s on 4 vCPUs (Intel Xeon).", "r²SCAN+SOC single point with density of states (6 atoms, 363 k-points, 2,904-point k-mesh for the density of states): 21 s on 16 vCPUs (Intel Xeon).", "Together these used 30 vCPU-minutes."]}}